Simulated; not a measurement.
{"formula": "Ba5Sr2Au2", "space_group": "P-3m1", "property": "Bader charges", "method": {"name": "r²SCAN, with Bader's analysis of the density", "program": "our DFT code", "known_error": "In our tests on over 100 crystals, our DFT code's and VASP's mean charges of an element differed by 0.01 e in the median, and by about 0.3 e at most, in perchlorates, where our DFT code's match a calculation with all the electrons."}, "notes": ["Sites are numbered by element in the order of the structure's list, and are given only where an element's atoms differ by 0.05 e or more.", "A Bader charge is not an oxidation state: in a salt it's usually smaller, and in an alloy it also counts how the atoms share the space.", "Our own script averages the atoms' charges, and gives any maximum of the density on a bond between two like atoms of a non-metal or metalloid to those atoms.", "The values leave out spin–orbit coupling."], "caution": "Some of these results are doubtful; see the notes after them.", "structure": {"cell": {"a": 4.613, "c": 25.999}, "sites": [["Ba", "1a", 0, 0, 0], ["Ba", "2d", "1/3", "2/3", 0.1481], ["Ba", "2d", "1/3", "2/3", 0.5714], ["Sr", "2c", 0, 0, 0.2913], ["Au", "2d", "1/3", "2/3", 0.9234]], "relaxed_in": "r²SCAN", "starting_structure": "a calculated one from the Alexandria database"}, "values": {"mean_charges_e": null}, "ground_state": {"method": "r²SCAN", "program": "our DFT code", "energy_above_hull_meV_per_atom": 49, "magnetic_order": "antiferromagnetic"}, "notes_on_the_results": {"notes": ["A run for this analysis departs from the ground state's: a moment differs by 0.18 μB. So one of the two isn't converged, or they are in different states. For that reason its figures, which follow, don't count as the crystal's values.", "Bader charges, in e, as each element's mean: Ba +0.69, Sr −0.33 and Au −1.38.", "The density has maxima away from the nuclei, whose 0.05 electrons per formula unit belong to no atom.", "Where an element's atoms differ, their charges by site are: Ba1 +1.25, Ba2 +0.91 and Ba3 +0.20.", "The atoms' regions have mean volumes, in Å³, of: Ba 48.0, Sr 74.7 and Au 44.3.", "The remaining notes are on the crystal's structure and ground state.", "Only some starts reach its moments, and DFT often gives such a metal moments that the real one lacks, so this one's may not be real."]}, "run_times": {"this_property": ["Our DFT code, r²SCAN single point with Bader charges (18 atoms, 121 k-points, spin-polarised): 6.4 min on 16 vCPUs (Intel Xeon)."]}}